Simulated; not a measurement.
{"formula": "InVO4", "space_group": "Cmcm", "property": "relaxed structure and ground state", "method": {"name": "r²SCAN+rVV10", "program": "dft", "in_general": "The crystal is relaxed with density functional theory in a plane-wave PAW code, using r²SCAN+rVV10, with spin. That is r²SCAN, a meta-GGA functional, with the nonlocal rVV10 term for dispersion forces. DFT starts from a learned potential's guess (PET-MAD or PET-OMat) where that lies near the starting structure, and from the starting structure too where the guess goes far. A few collinear magnetic orders are tried wherever a moment survives, and the relaxation keeps the starting symmetry unless such an order lowers it. All this is at 0 K, for perfectly ordered crystals, without zero-point energy, spin–orbit coupling or a Hubbard U."}, "structure": {"cell": {"a": 5.743, "b": 8.435, "c": 6.609}, "sites": [["In", "4a", 0, 0, 0], ["V", "4c", 0, 0.3625, 0.25], ["O", "8f", 0, 0.2505, 0.0436], ["O", "8g", 0.2432, 0.9785, 0.25]], "relaxed_in": "r²SCAN+rVV10", "starting_structure": "a measured one from the Crystallography Open Database", "before_relaxation": {"space_group": "Cmcm", "cell": {"a": 5.765, "b": 8.542, "c": 6.592}, "sites": [["In", "4a", 0, 0, 0], ["V", "4c", 0, 0.3626, 0.25], ["O", "8f", 0, 0.2503, 0.0434], ["O", "8g", 0.2407, 0.9787, 0.25]]}}, "values": {"volume_Å3_per_atom": 13.34, "density_g_per_cm3": 4.77, "formation_energy_eV_per_atom": -2.313, "cohesive_energy_eV_per_atom": 5.48, "band_gap_eV": 3.57, "least_direct_gap_eV": 3.57, "magnetic_order": "none"}, "measured": ["Measured at an unlisted temperature: a = 5.765 Å, b = 8.542 Å and c = 6.592 Å (Touboul and Tolédano, Acta Crystallographica B 36, 240, 1980; COD 2106117). The relaxed volume is 1.4% smaller. In the measured cell, the relaxed fractional coordinates put every atom within 0.02 Å of its measured place."], "notes_on_the_results": {"notes": ["Relaxed InVO₄: space group Cmcm, 12 atoms in the primitive cell, 13.34 Å³ per atom, 4.77 g/cm³", "Neighbours: In has 6 O (2 at 2.13 and 4 at 2.17 Å) [InO₆ octahedron, angles 80 to 100°]. V has 4 O (2 at 1.66 and 2 at 1.77 Å) [VO₄ tetrahedron]. O1 has 1 V at 1.66 Å and 1 In at 2.13 Å (V–O–In 132°). O2 has 1 V at 1.77 Å and 2 In at 2.17 Å. The shortest In–In distance is 3.30 Å and In–V 3.48 Å.", "Formation energy: −2.313 eV per atom, from fcc In (space group Fm-3m), bcc V (space group Im-3m) and O₂ molecules.", "Magnetism: no moments survive from a start with parallel spins.", "Band gap (r²SCAN+rVV10): 3.57 eV, direct, at the zone-boundary point k = (0, 1, 0). Here k is in the reciprocal axes of the conventional cell."]}, "run_times": {"this_calculation": ["r²SCAN+rVV10 single point, 2 runs (12 atoms): 18 s (240 k-points) and 58 s (60 k-points, spin-polarised) on 4 vCPUs (Intel Xeon).", "r²SCAN+rVV10 relaxation (12 atoms, 60 k-points, 8 steps): 46 s on 4 vCPUs (AMD EPYC).", "r²SCAN+rVV10 single point with band energies (12 atoms, 60 k-points, bands at 79 k-points): 6 s on 16 vCPUs (Intel Xeon).", "r²SCAN+rVV10 single point with band energies (12 atoms, 60 k-points, bands at 4 k-points): 9 s on 4 vCPUs (Intel Xeon).", "Together these used 10 vCPU-minutes."]}}